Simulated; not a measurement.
{"formula": "Sc3NiRu2", "space_group": "Cmmm", "property": "Bader charges", "method": {"name": "r²SCAN, with Bader's analysis of the density", "program": "our DFT code", "known_error": "In our tests on over 100 crystals, our DFT code's and VASP's mean charges of an element differed by 0.01 e in the median, and by about 0.3 e at most, in perchlorates, where our DFT code's match a calculation with all the electrons."}, "notes": ["A Bader charge is not an oxidation state: in a salt it's usually smaller, and in an alloy it also counts how the atoms share the space.", "Our own script averages the atoms' charges, and gives any maximum of the density on a bond between two like atoms of a non-metal or metalloid to those atoms.", "Electrons between the atoms, as in an electride, count as an atom's unless the density has a maximum there."], "structure": {"cell": {"a": 4.488, "b": 13.394, "c": 3.203}, "sites": [["Sc", "2a", 0, 0, 0], ["Sc", "4i", 0, 0.3318, 0], ["Ni", "2c", 0.5, 0, 0.5], ["Ru", "4j", 0, 0.1642, 0.5]], "relaxed_in": "r²SCAN", "starting_structure": "a calculated one from the Alexandria database"}, "values": {"mean_charges_e": {"Sc": 1.48, "Ni": -1.24, "Ru": -1.61}, "mean_basin_volumes_Å3": {"Sc": 10.2, "Ni": 19.5, "Ru": 23.0}}, "ground_state": {"method": "r²SCAN", "program": "our DFT code", "energy_above_hull_meV_per_atom": 0, "magnetic_order": "none"}, "run_times": {"this_property": ["Our DFT code, r²SCAN single point with Bader charges (6 atoms, 936 k-points): 20 s on 4 vCPUs (AMD EPYC)."]}}